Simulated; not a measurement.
{"formula": "Li6Zr6HCl18", "space_group": "P1", "property": "electric field gradients and quadrupole couplings", "method": {"name": "r²SCAN", "program": "dft", "known_error": "In our tests on 74 crystals, none a known magnet or with a U, 83 quadrupole couplings lay typically 10% from the measured ones, but small ones can be far off, and in four salts with nearly degenerate d orbitals Fe's Mössbauer splittings were mostly 1.6 to 3 times too large."}, "notes": ["The gradients are for atoms at rest. Vzz is the tensor's principal value of largest size. A coupling is the size of eQVzz/h, for the isotope's tabulated quadrupole moment Q (Stone, IAEA, INDC(NDS)-0833, 2021). A site's number counts its element's sites in the structure's order.", "The gradients are those of the magnetic state, whose order, uneven filling of the orbitals or slight distortion can give a site a gradient or an asymmetry that the structure's symmetry forbids. Where it makes a site's atoms differ, the largest is given. An NQR line leaves out the hyperfine field of that order, which would split it.", "Our tests had no ²H.", "The remaining notes are on the crystal's structure and ground state.", "r²SCAN can choose the wrong magnetic order, or give one to a crystal that really has none."], "caution": "Some of these results are doubtful; see the notes after them.", "values": {"sites": {"Li1": {"Vzz_1e21_V_per_m2": -0.088, "asymmetry": 0.91, "isotope": "7Li", "quadrupole_coupling_size_MHz": 0.085, "highest_NQR_line_MHz": 0.048}, "Li2": {"Vzz_1e21_V_per_m2": 0.076, "asymmetry": 0.83, "isotope": "7Li", "quadrupole_coupling_size_MHz": 0.073, "highest_NQR_line_MHz": 0.041}, "Li3": {"Vzz_1e21_V_per_m2": -0.087, "asymmetry": 0.92, "isotope": "7Li", "quadrupole_coupling_size_MHz": 0.084, "highest_NQR_line_MHz": 0.048}, "Li4": {"Vzz_1e21_V_per_m2": 0.073, "asymmetry": 0.9, "isotope": "7Li", "quadrupole_coupling_size_MHz": 0.071, "highest_NQR_line_MHz": 0.04}, "Li5": {"Vzz_1e21_V_per_m2": 0.08, "asymmetry": 0.96, "isotope": "7Li", "quadrupole_coupling_size_MHz": 0.077, "highest_NQR_line_MHz": 0.044}, "Li6": {"Vzz_1e21_V_per_m2": -0.082, "asymmetry": 0.93, "isotope": "7Li", "quadrupole_coupling_size_MHz": 0.079, "highest_NQR_line_MHz": 0.045}, "Zr1": {"Vzz_1e21_V_per_m2": -7.73, "asymmetry": 0.6, "isotope": "91Zr", "quadrupole_coupling_size_MHz": 32.9, "highest_NQR_line_MHz": 9.29}, "Zr2": {"Vzz_1e21_V_per_m2": -7.56, "asymmetry": 0.27, "isotope": "91Zr", "quadrupole_coupling_size_MHz": 32.2, "highest_NQR_line_MHz": 9.52}, "Zr3": {"Vzz_1e21_V_per_m2": -7.55, "asymmetry": 0.65, "isotope": "91Zr", "quadrupole_coupling_size_MHz": 32.1, "highest_NQR_line_MHz": 9.01}, "Zr4": {"Vzz_1e21_V_per_m2": -8.35, "asymmetry": 0.18, "isotope": "91Zr", "quadrupole_coupling_size_MHz": 35.5, "highest_NQR_line_MHz": 10.6}, "Zr5": {"Vzz_1e21_V_per_m2": -7.19, "asymmetry": 0.69, "isotope": "91Zr", "quadrupole_coupling_size_MHz": 30.6, "highest_NQR_line_MHz": 8.52}, "Zr6": {"Vzz_1e21_V_per_m2": -8.31, "asymmetry": 0.24, "isotope": "91Zr", "quadrupole_coupling_size_MHz": 35.4, "highest_NQR_line_MHz": 10.5}, "H": {"Vzz_1e21_V_per_m2": 0.093, "asymmetry": 0.12, "isotope": "2H", "quadrupole_coupling_size_MHz": 0.0064, "highest_NQR_line_MHz": 0.005}, "Cl1": {"Vzz_1e21_V_per_m2": -3.87, "asymmetry": 0.79, "Vzz_axis": "at 83° to its shortest bond (to Li)", "isotope": "35Cl", "quadrupole_coupling_size_MHz": 7.65, "highest_NQR_line_MHz": 4.2}, "Cl2": {"Vzz_1e21_V_per_m2": -3.93, "asymmetry": 0.77, "Vzz_axis": "at 79° to its shortest bond (to Li)", "isotope": "35Cl", "quadrupole_coupling_size_MHz": 7.77, "highest_NQR_line_MHz": 4.26}, "Cl3": {"Vzz_1e21_V_per_m2": -5.91, "asymmetry": 0.51, "Vzz_axis": "at 88° to its shortest bond (to Zr)", "isotope": "35Cl", "quadrupole_coupling_size_MHz": 11.7, "highest_NQR_line_MHz": 6.09}, "Cl4": {"Vzz_1e21_V_per_m2": -6.06, "asymmetry": 0.51, "Vzz_axis": "at 88° to its shortest bond (to Zr)", "isotope": "35Cl", "quadrupole_coupling_size_MHz": 12.0, "highest_NQR_line_MHz": 6.24}, "Cl5": {"Vzz_1e21_V_per_m2": -3.61, "asymmetry": 0.69, "Vzz_axis": "at 81° to its shortest bond (to Li)", "isotope": "35Cl", "quadrupole_coupling_size_MHz": 7.13, "highest_NQR_line_MHz": 3.84}, "Cl6": {"Vzz_1e21_V_per_m2": -3.64, "asymmetry": 0.7, "Vzz_axis": "at 81° to its shortest bond (to Li)", "isotope": "35Cl", "quadrupole_coupling_size_MHz": 7.2, "highest_NQR_line_MHz": 3.88}, "Cl7": {"Vzz_1e21_V_per_m2": -6.34, "asymmetry": 0.47, "Vzz_axis": "at 89° to its shortest bond (to Zr)", "isotope": "35Cl", "quadrupole_coupling_size_MHz": 12.5, "highest_NQR_line_MHz": 6.49}, "Cl8": {"Vzz_1e21_V_per_m2": -5.83, "asymmetry": 0.59, "Vzz_axis": "at 89° to its shortest bond (to Zr)", "isotope": "35Cl", "quadrupole_coupling_size_MHz": 11.5, "highest_NQR_line_MHz": 6.08}, "Cl9": {"Vzz_1e21_V_per_m2": -6.01, "asymmetry": 0.52, "Vzz_axis": "at 90° to its shortest bond (to Zr)", "isotope": "35Cl", "quadrupole_coupling_size_MHz": 11.9, "highest_NQR_line_MHz": 6.2}, "Cl10": {"Vzz_1e21_V_per_m2": -5.86, "asymmetry": 0.63, "Vzz_axis": "at 89° to its shortest bond (to Zr)", "isotope": "35Cl", "quadrupole_coupling_size_MHz": 11.6, "highest_NQR_line_MHz": 6.16}, "Cl11": {"Vzz_1e21_V_per_m2": -6.22, "asymmetry": 0.59, "Vzz_axis": "at 88° to its shortest bond (to Zr)", "isotope": "35Cl", "quadrupole_coupling_size_MHz": 12.3, "highest_NQR_line_MHz": 6.49}, "Cl12": {"Vzz_1e21_V_per_m2": -3.9, "asymmetry": 0.82, "Vzz_axis": "at 78° to its shortest bond (to Li)", "isotope": "35Cl", "quadrupole_coupling_size_MHz": 7.7, "highest_NQR_line_MHz": 4.26}, "Cl13": {"Vzz_1e21_V_per_m2": -3.62, "asymmetry": 0.7, "Vzz_axis": "at 81° to its shortest bond (to Li)", "isotope": "35Cl", "quadrupole_coupling_size_MHz": 7.15, "highest_NQR_line_MHz": 3.85}, "Cl14": {"Vzz_1e21_V_per_m2": -5.86, "asymmetry": 0.66, "Vzz_axis": "at 89° to its shortest bond (to Zr)", "isotope": "35Cl", "quadrupole_coupling_size_MHz": 11.6, "highest_NQR_line_MHz": 6.19}, "Cl15": {"Vzz_1e21_V_per_m2": -6.24, "asymmetry": 0.57, "Vzz_axis": "at 87° to its shortest bond (to Zr)", "isotope": "35Cl", "quadrupole_coupling_size_MHz": 12.3, "highest_NQR_line_MHz": 6.49}, "Cl16": {"Vzz_1e21_V_per_m2": -6.01, "asymmetry": 0.5, "Vzz_axis": "at 88° to its shortest bond (to Zr)", "isotope": "35Cl", "quadrupole_coupling_size_MHz": 11.9, "highest_NQR_line_MHz": 6.18}, "Cl17": {"Vzz_1e21_V_per_m2": -5.87, "asymmetry": 0.5, "Vzz_axis": "at 90° to its shortest bond (to Zr)", "isotope": "35Cl", "quadrupole_coupling_size_MHz": 11.6, "highest_NQR_line_MHz": 6.03}, "Cl18": {"Vzz_1e21_V_per_m2": -6.03, "asymmetry": 0.57, "Vzz_axis": "at 87° to its shortest bond (to Zr)", "isotope": "35Cl", "quadrupole_coupling_size_MHz": 11.9, "highest_NQR_line_MHz": 6.27}}}, "structure": {"cell": {"a": 8.899, "b": 9.686, "c": 9.702, "alpha": 110.86, "beta": 107.85, "gamma": 107.77}, "sites": [["Li", "1a", 0, 0, 0], ["Li", "1a", 0.0671, 0.5179, 0.693], ["Li", "1a", 0.2531, 0.372, 0.4439], ["Li", "1a", 0.3321, 0.8987, 0.1466], ["Li", "1a", 0.4472, 0.822, 0.5247], ["Li", "1a", 0.8816, 0.0698, 0.626], ["Zr", "1a", 0.4097, 0.3533, 0.8415], ["Zr", "1a", 0.504, 0.3111, 0.1606], ["Zr", "1a", 0.641, 0.6765, 0.2137], ["Zr", "1a", 0.688, 0.2208, 0.9347], ["Zr", "1a", 0.8284, 0.5843, 0.9829], ["Zr", "1a", 0.9142, 0.5366, 0.2982], ["H", "1a", 0.6702, 0.4378, 0.0778], ["Cl", "1a", 0.0349, 0.7494, 0.8838], ["Cl", "1a", 0.1045, 0.2546, 0.5785], ["Cl", "1a", 0.136, 0.7068, 0.2302], ["Cl", "1a", 0.1928, 0.1841, 0.9122], ["Cl", "1a", 0.2226, 0.635, 0.5644], ["Cl", "1a", 0.2945, 0.1443, 0.2615], ["Cl", "1a", 0.3541, 0.6056, 0.9695], ["Cl", "1a", 0.4063, 0.0852, 0.6575], ["Cl", "1a", 0.4552, 0.5494, 0.3347], ["Cl", "1a", 0.5064, 0.0332, 0.0178], ["Cl", "1a", 0.5617, 0.5028, 0.7143], ["Cl", "1a", 0.5986, 0.9395, 0.3773], ["Cl", "1a", 0.7314, 0.9541, 0.7703], ["Cl", "1a", 0.7666, 0.3929, 0.4319], ["Cl", "1a", 0.8192, 0.8592, 0.1245], ["Cl", "1a", 0.8765, 0.3454, 0.8122], ["Cl", "1a", 0.9206, 0.8065, 0.4879], ["Cl", "1a", 0.9765, 0.2883, 0.1739]], "relaxed_in": "r²SCAN", "starting_structure": "a calculated one from the Materials Project"}, "ground_state": {"method": "r²SCAN", "program": "dft", "energy_above_hull_meV_per_atom": 8, "magnetic_order": "ferromagnetic", "kind_of_order_is_decided_in_this_method": false}, "notes_on_the_results": {"notes": ["By Löwdin's projections, Cl11's p orbital along the axis of Vzz holds 1.88 electrons, and the two across it 1.78 each on average; Cl15's p orbital along the axis of Vzz holds 1.88 electrons, and the two across it 1.78 each on average; Cl7's p orbital along the axis of Vzz holds 1.89 electrons, and the two across it 1.79 each on average. These counts move charge from anions to cations, so they compare only between sites with like neighbours, and to about 0.03 electron. In our tests an imbalance of under 0.2 electron followed the gradient poorly.", "Where the asymmetry is near 1, Vzz's sign and axis say little.", "The remaining notes are on the crystal's structure and ground state.", "The crystal's relaxation began in space group R-3 with 31 atoms in the primitive cell, and didn't keep that symmetry.", "In r²SCAN, a gap as narrow as this crystal's is often half the real one, or less."]}, "run_times": {"this_property": ["r²SCAN single point with electric field gradients (31 atoms, 80 k-points, spin-polarised): 2.2 min on 16 vCPUs (AMD EPYC).", "r²SCAN single point (31 atoms, 80 k-points, spin-polarised): 4.4 min on 16 vCPUs (AMD EPYC).", "Together these used 1.8 vCPU-hours."]}}